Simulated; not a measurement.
{"formula": "Zr", "space_group": "P6_3/mmc", "property": "dilute substitutional solute", "of": {"solute": "Mg"}, "method": {"name": "r²SCAN supercell, relaxed in a fixed cell and corrected for its strain", "program": "dft", "known_error": "In pure non-magnetic metals, plain r²SCAN missed 22 measured heats of solution by 0.13 eV on average and up to 0.5, 32 changes of volume by 0.6 Å³ and up to 3.8, with transition metals' the worst, and 18 bindings with a vacancy by 0.07 eV and up to 0.2, and all three heats at saturation were 0.3 to 0.7 eV too high."}, "notes": ["One atom of Mg took the place of one of Zr in a supercell of 48 atoms that repeats every 10.3 Å, and the atoms were relaxed in the fixed cell.", "No site between the atoms was calculated. Each relaxation kept its starting symmetry, so a lower form with less would have been missed. Zero-point motion and the entropy of vibrations are left out."], "values": {"replaces": "Zr", "heat_of_solution_from_its_element_eV": 0.1, "heat_of_solution_at_saturation_eV": 0.15, "change_of_volume_Å3_per_solute_atom": -2.9, "strongest_binding_with_a_neighbouring_vacancy_eV": 0.0}, "structure": {"cell": {"a": 3.246, "c": 5.153}, "sites": [["Zr", "2c", "1/3", "2/3", 0.25]], "relaxed_in": "r²SCAN", "starting_structure": "a measured one from the Crystallography Open Database"}, "ground_state": {"method": "r²SCAN", "program": "dft", "energy_above_hull_meV_per_atom": 12, "magnetic_order": "none"}, "notes_on_the_results": {"notes": ["Its heat of solution is 0.10 eV, counted from hcp Mg (space group P6_3/mmc). At saturation the heat is 0.15 eV, with a chemical potential, counted from the element at 0 K, of −0.05 eV for Mg, in equilibrium with solid MgZr from OQMD. That heat depends on how stable solid MgZr really is, for which only a predicted structure was used. The higher that is, the less dissolves.", "Relaxing moves the nearest atoms: 12 Zr by 0.01 Å inwards on average. By the cell's stress and the host's bulk modulus, each atom of Mg would shrink the crystal by 2.9 Å³, or 12% of a mean atom's volume. No moment was put on the solute.", "Its binding energy with a vacancy of Zr at 3.19 Å is 0.00 eV, which is too little to tell from none. There the Mg moves 0.04 Å towards the empty site. With other neighbours it is −0.07 eV for Zr at 3.25 Å. Each is counted from the solute and the vacancy in cells of their own, with every cell corrected for its strain.", "The remaining notes are on the crystal's structure and ground state.", "r²SCAN puts another form of this element lower, and its energy above the hull is measured from that."]}, "run_times": {"this_property": ["Choice of a supercell: 3 s on 16 vCPUs (AMD EPYC).", "r²SCAN single point, 3 runs (2 atoms, 3,600 k-points): 5 to 8 s each on 4 vCPUs (AMD EPYC), summing to 20 s.", "r²SCAN single point, 8 runs: from 66 s (48 atoms, 3×3×3 k-mesh, spin-polarised) to 3.5 min (47 atoms, 150 k-points) on 16 vCPUs (AMD EPYC), summing to 19 min.", "r²SCAN relaxation in a fixed cell, 8 runs (3×3×3 k-mesh): from 39 s (48 atoms, 4 steps) to 80 s (47 atoms, 5 steps) on 16 vCPUs (AMD EPYC), summing to 7.2 min.", "Together these used 6.9 vCPU-hours.", "Its runs, timed or not, include those on the perfect crystal, but not any shared ones behind its elements' energies and its competing phases."]}}